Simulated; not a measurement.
{"formula": "RuSe2", "space_group": "Pa-3", "property": "dielectric response", "method": {"name": "r²SCAN perturbation theory, at 0 K", "program": "dft", "known_error": "In our tests against measurements, in r²SCAN, electronic permittivities over 5, in transition metals' compounds, were typically 16% too high (12 crystals), and static ones from 20 to 40 were 16% off (20, mostly measured at room temperature)."}, "notes": ["In our tests on crystals that have gaps under 1.5 eV and no Pb or Bi, the electronic permittivity was up to 40% off.", "The indices and the reflectance, at normal incidence, hold well below the gap and above the vibrations, and the polarisability is by Clausius and Mossotti's relation.", "Tensors have x along a and y in the plane of a and b, and a Born tensor is that of the atom at its site's listed position, with a row for each direction of the field.", "The listed frequencies are harmonic, at Γ and transverse, with each degenerate set given once. Stability away from Γ wasn't calculated."], "caution": "Some of these results are doubtful; see the notes after them.", "structure": {"cell": {"a": 5.971}, "sites": [["Ru", "4a", 0, 0, 0], ["Se", "8c", 0.3803, 0.3803, 0.3803]], "relaxed_in": "r²SCAN", "starting_structure": "a measured one from the Crystallography Open Database"}, "values": {"static_permittivity": 20.8, "electronic_permittivity": 16.4, "ionic_permittivity": 4.38, "refractive_index": 4.05, "principal_refractive_indices": [4.046, 4.046, 4.046], "birefringence": 0.0, "reflectance_below_the_gap": 0.364, "electronic_polarisability_Å3_per_formula_unit": 10.6, "static_permittivity_tensor": [[20.8, 0, 0], [0, 20.8, 0], [0, 0, 20.8]], "electronic_permittivity_tensor": [[16.4, 0, 0], [0, 16.4, 0], [0, 0, 16.4]], "born_charges_e": [{"site": "Ru", "mean": -4.36, "tensor": [[-4.36, -0.81, -0.14], [-0.14, -4.36, -0.81], [-0.81, -0.14, -4.36]]}, {"site": "Se", "mean": 2.18, "tensor": [[2.18, 0.31, 0.18], [0.18, 2.18, 0.31], [0.31, 0.18, 2.18]]}], "infrared_active_frequencies_cm-1": [140, 195, 228, 234, 276], "permittivity_that_each_adds": [0.03, 0.8, 0.04, 0.32, 3.19], "other_optical_frequencies_cm-1": [139, 159, 210, 211, 213, 224, 236, 248, 257], "highest_polar_longitudinal_frequency_cm-1": 304}, "ground_state": {"method": "r²SCAN", "program": "dft", "energy_above_hull_meV_per_atom": 0, "magnetic_order": "none"}, "notes_on_the_results": {"notes": ["The k-mesh may be coarse for the vibrations. It wasn't refined further, since a small error in their forces would change the static permittivity by under 4%.", "The least direct gap is only 0.81 eV in r²SCAN, whose gaps are usually too narrow, so the electronic permittivity and the figures that follow from it may be too large. In our tests r²SCAN's ε∞ was 7% above measurement in GaAs, but 29% in Cu₂O, whose band edge has d states.", "Of the 4.38 that the ions add to the mean permittivity, 3.19 comes from the vibration at 276 cm⁻¹ (kinetic energy 61% Ru and 39% Se) and 0.80 from that at 195 cm⁻¹ (58% Ru and 42% Se). The polar vibrations' mean frequency, weighted by what each adds and taken over inverse squares, is 250 cm⁻¹.", "The lowest optical vibration's kinetic energy is 59% Se and 41% Ru, and the highest one's 61% Ru and 39% Se.", "The structure's symmetry forbids piezoelectricity.", "The remaining notes are on the crystal's structure and ground state.", "At its size, the gap in r²SCAN is typically 20 to 40% too narrow, by our tests, and can be under half the real one."]}, "run_times": {"this_property": ["r²SCAN DFPT Γ-point phonons, permittivity and Born charges with their ground state (12 atoms, 108 k-points, 108-point k-mesh for the density and further k-points of its own for the field's response): 57 s on 16 vCPUs (AMD EPYC)."]}}